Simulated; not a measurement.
{"formula": "Sc2MgPt4Ga", "space_group": "R-3m", "property": "orbital make-up of the electronic states", "method": {"name": "r²SCAN, with Löwdin's projections of the states", "program": "our DFT code", "known_error": "In our tests on 61 crystals, our DFT code and VASP agreed within 0.05 eV on a centre and 1 point on a share nine times in ten, but another choice of orbitals often changes a share by 10 to 60% of itself, and typically moves a centre by 0.1 eV, or by 0.3 for an early metal's d and 0.7 for a metal's p."}, "notes": ["Our DFT code projects the states on free atoms' orbitals, made orthogonal by Löwdin's method, and our own script averages over energy, so counts and shares are approximate.", "A shell's centre is the mean energy of the middle 80% of its filled states, over all its element's atoms, and its marks are the means around their 10% and 90% points. Its count includes its share of the bonds, so a formally empty shell has one too.", "Energies are from the Fermi level, and states are counted down to −12 eV, or −17 for Sc 3d, Ga 4s and Ga 4p. A shell may have gaps between its marks, so its centre is a mean and needn't be a level. Weight in a distant band can pull a mark far out, and the centre too.", "Densities of states are of both spins, and are converged to about 5%, except beside narrow peaks and in dips. Those at the Fermi level are averaged over about 0.1 eV, so beside a steep edge they take in its tail.", "The rest of the states lies in shells that aren't named, such as most elements' outer s, or in no orbital, as between the atoms. Most metals' empty p shells aren't projected on, so their neighbours' counts and shares take in part of that weight.", "The d shell of Sc is wide enough to take in part of the neighbours' states, so its weight in the filled states and at the Fermi level can be too high.", "These states are calculated without spin–orbit coupling, which would split Pt 5d."], "values": {"filled_shells": {"Sc 3d": {"electrons_per_atom": 1.8, "centre_eV": -3.21, "lower_mark_eV": -5.7, "upper_mark_eV": -0.4}, "Pt 5d": {"electrons_per_atom": 9.1, "centre_eV": -3.63, "lower_mark_eV": -5.1, "upper_mark_eV": -2.0}, "Ga 4s": {"electrons_per_atom": 1.2, "centre_eV": -7.25, "lower_mark_eV": -9.3, "upper_mark_eV": -1.6}, "Ga 4p": {"electrons_per_atom": 2.5, "centre_eV": -4.03, "lower_mark_eV": -6.5, "upper_mark_eV": -0.6}}, "states_at_the_fermi_level_per_eV_per_atom": 0.42, "mean_states_per_eV_per_atom_in_ranges_from_the_fermi_level": {"−1.5 to 0 eV": 0.39, "−0.3 to 0 eV": 0.45, "0 to 0.3 eV": 0.43, "0 to 1.5 eV": 0.46}, "shares_at_the_fermi_level_percent": {"Pt 5d": 33, "Sc 3d": 28, "Ga 4p": 11, "Ga 4s": 3, "the rest": 25}, "states_at_the_fermi_level_per_eV_per_atom_of_its_element": {"Sc 3d": 0.47, "Pt 5d": 0.28, "Ga 4s": 0.099, "Ga 4p": 0.37}}, "structure": {"cell": {"a": 4.524, "c": 22.153}, "sites": [["Sc", "6c", 0, 0, 0.2495], ["Mg", "3a", 0, 0, 0], ["Pt", "6c", 0, 0, 0.1259], ["Pt", "6c", 0, 0, 0.3766], ["Ga", "3b", 0, 0, 0.5]], "relaxed_in": "r²SCAN", "starting_structure": "a calculated one from the Alexandria database"}, "ground_state": {"method": "r²SCAN", "program": "our DFT code", "energy_above_hull_meV_per_atom": 57, "magnetic_order": "none"}, "notes_on_the_results": {"notes": ["Within 1.5 eV of the Fermi level the density of states, per eV and atom and averaged over about 0.1 eV, is highest (0.75) at −0.60 eV. Within 1.5 eV of the Fermi level it is lowest (0.16) at −0.85 eV."]}, "run_times": {"this_property": ["Our DFT code, r²SCAN single point with density of states (8 atoms, 9×9×9 k-mesh, 17×17×17 k-mesh for the density of states): 24 s on 16 vCPUs (AMD EPYC)."]}}